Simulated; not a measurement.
{"formula": "YCoPdSi2", "space_group": "I-4m2", "property": "magnetic ground state among collinear orders", "method": {"name": "r²SCAN", "program": "dft", "known_error": "On metals of V to Ni other than oxides and halides in our tests, it told rightly whether a magnet has a net moment or is an antiferromagnet in 82 of 96, made strong magnets' net moments 14% too large on average, and gave moments to 13 of 22 that have no magnetic order. Its competing phases and elements may have used any of our builds. Put on one zero, their energies agreed within 0.13 meV per atom in nine of ten, but about one magnetic run in fifty ended in another state."}, "notes": ["The moments are spins alone, and a site's is that within a sphere whose radius is about 0.4 of its atom's shortest bond.", "r²SCAN puts the magnetic metals Cr, Fe and Co too low in energy beside many of their compounds, so one that has been made can seem unstable, most of all where that element is among its competing phases.", "Plain r²SCAN's moments in the antiferromagnetic metals that we tested were about right where the measured ones are large, but 1 to 2 μB too high where those are about 2 μB or less. Plain r²SCAN also gives moments, small or large, to many metals that have no magnetic order."], "caution": "Some of these results are doubtful; see the notes after them.", "values": {"magnetic_order": "antiferromagnetic", "kind_of_order_is_decided_in_this_method": true, "net_moment_μB_per_formula_unit": 0.0, "site_moments_μB": {"Co": [1.36, -1.36]}, "list_of_orders": [{"order": "parallel spins", "energy_meV_per_magnetic_atom": 0}, {"order": "the ground state's order (spins opposed in all of the Co–Co pairs at 4.04 Å and half at 5.66 Å)", "energy_meV_per_magnetic_atom": 1.8}, {"order": "spins opposed in none of the Co–Co pairs at 4.04 Å and half at 5.66 Å", "energy_meV_per_magnetic_atom": 14.6}, {"order": "spins opposed in none of the Co–Co pairs at 4.04 Å and all at 5.66 Å", "energy_meV_per_magnetic_atom": 20}]}, "structure": {"cell": {"a": 4.032, "c": 9.833}, "sites": [["Y", "2a", 0, 0, 0], ["Co", "2c", 0, 0.5, 0.25], ["Pd", "2d", 0, 0.5, 0.75], ["Si", "4e", 0, 0, 0.3779]], "relaxed_in": "r²SCAN", "starting_structure": "a calculated one from the Open Quantum Materials Database"}, "ground_state": {"method": "r²SCAN", "program": "dft", "energy_above_hull_meV_per_atom": 25}, "notes_on_the_results": {"notes": ["By their coarse meshes of k-points, the list's energies can be several meV off.", "Spins are opposed in all of the Co–Co pairs at 4.03 Å and in half at 5.68 Å. The spins form alternating (110) layers, 2.9 Å apart.", "This is the lowest state found from six collinear starts. The list's distances and energies, per Co, are from rougher runs with fewer k-points, on the structure relaxed from parallel spins. With the two compared states relaxed and with the full k-points, this state lies 4.2 meV per Co below parallel spins. The list leaves out further states, from +96 up."]}}